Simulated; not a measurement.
{"formula": "Na3TlAs2", "space_group": "Ibam", "property": "orbital make-up of the electronic states", "method": {"name": "r²SCAN+rVV10, with Löwdin's projections of the states", "program": "our DFT code", "known_error": "In our tests on 61 crystals, our DFT code and VASP agreed within 0.05 eV on a centre and 1 point on a share nine times in ten, but another choice of orbitals often changes a share by 10 to 60% of itself, and typically moves a centre by 0.1 eV, or by 0.3 for an early metal's d and 0.7 for a metal's p."}, "notes": ["Our DFT code projects the states on free atoms' orbitals, made orthogonal by Löwdin's method, and our own script averages over energy, so counts and shares are approximate.", "A shell's centre is the mean energy of the middle 80% of its filled states, over all its element's atoms, and its marks are the means around their 10% and 90% points. Its count includes its share of the bonds, so a formally empty shell has one too.", "Energies are from the valence-band top, and states are counted down to −17 eV. A shell may have gaps between its marks, so its centre is a mean and needn't be a level. Weight in a distant band can pull a mark far out, and the centre too.", "The shares of the highest filled and the lowest empty state are means over any states that are degenerate with them. Those within 0.3 eV can differ, since a flatter band nearby can outweigh that state.", "The rest of the states lies in shells that aren't named, such as most elements' outer s, or in no orbital, as between the atoms. At the lowest empty state it is so large that the named shells are a poor description. Most metals' empty p shells aren't projected on, so their neighbours' counts and shares take in part of that weight.", "These states are calculated without spin–orbit coupling, which would split Tl 6p.", "The remaining notes are on the crystal's structure and ground state.", "The gap in r²SCAN+rVV10 is typically 20 to 30% too narrow, by our tests."], "values": {"filled_shells": {"Tl 6s": {"electrons_per_atom": 1.4, "centre_eV": -6.28, "lower_mark_eV": -9.8, "upper_mark_eV": -4.8}, "Tl 6p": {"electrons_per_atom": 1.6, "centre_eV": null, "lower_mark_eV": null, "upper_mark_eV": -0.8}, "As 4s": {"electrons_per_atom": 1.7, "centre_eV": -9.34, "lower_mark_eV": -11.0, "upper_mark_eV": -5.9}, "As 4p": {"electrons_per_atom": 4.2, "centre_eV": -1.06, "lower_mark_eV": -3.2, "upper_mark_eV": -0.2}}, "shares_within_0.3_eV_of_the_valence_band_top_percent": {"As 4p": 94, "Tl 6p": 2, "the rest": 4}, "shares_within_0.3_eV_of_the_conduction_band_bottom_percent": {"Tl 6p": 38, "As 4p": 26, "As 4s": 9, "Tl 6s": 3, "the rest": 23}, "shares_of_the_highest_filled_state_percent": {"As 4p": 95, "Tl 6p": 1, "the rest": 3}, "shares_of_the_lowest_empty_state_percent": {"As 4p": 29, "As 4s": 23, "Tl 6s": 5, "the rest": 43}}, "structure": {"cell": {"a": 6.755, "b": 13.457, "c": 7.458}, "sites": [["Na", "4a", 0, 0, 0.25], ["Na", "8g", 0, 0.2593, 0.25], ["Tl", "4d", 0.5, 0, 0], ["As", "8j", 0.2383, 0.132, 0]], "relaxed_in": "r²SCAN+rVV10", "starting_structure": "a calculated one from the Alexandria database"}, "ground_state": {"method": "r²SCAN+rVV10", "program": "our DFT code", "energy_above_hull_meV_per_atom": 55, "magnetic_order": "none"}, "notes_on_the_results": {"notes": ["Part of Tl 6p lies far down, among the s bands, which pull its lower mark down to −9.7 eV, and can pull its centre too, which comes out at −3.31 eV, so neither is given as a value.", "The remaining notes are on the crystal's structure and ground state.", "Another structure of this formula, one built by analogy with a form of Na₃AlAs₂, in space group Ibam too but with its atoms arranged differently, lies 7 meV per atom below the crystal."]}, "run_times": {"this_property": ["Our DFT code, r²SCAN+rVV10 single point with density of states (12 atoms, 4×4×4 k-mesh, 9×9×9 k-mesh for the density of states): 44 s on 16 vCPUs (Intel Xeon)."]}}